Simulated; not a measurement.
{"molecule": "Co(acac)2", "what": "How bis(acetylacetonato)cobalt ionises, takes up an electron and breaks into ions, in the gas", "formula": "C10H14CoO4", "ligands": {"acac": "acetylacetonato"}, "about": "Each species is calculated as one molecule in vacuum, in its lowest form found. Molecules are chosen to fill series, and some have never been made.", "series": ["The ions of M(acac)2, in the gas", "The ions of CoX2, in the gas", "The ions of Co(acac)ₙ, in the gas", "Ions by the loss of acac from M(acac)2, in the gas", "Ions by the loss of X from CoX2, in the gas", "Ions by the loss of acac from Co(acac)ₙ, in the gas"], "method": {"program": "PySCF 2.15.1, with density fitting. Our own code converges most of its orbitals, by direct minimisation, moves the atoms, and does some of its sums in a faster order.", "structures": "Relaxed in ωB97X-D3(BJ) and def2-TZVP (def2-SVP on C and H past 12 atoms), with core potentials beyond Kr, and with diffuse s and p functions for an anion. Differences of its forces gave the harmonic vibrations. Hirshfeld's charges and spins rest on spherical, spin-restricted Hartree–Fock atoms in their ground configurations, with fractional fillings.", "search": "A neutral's shapes, conformers and spins were searched with the learned potential OrbMol-v2, and then with DFT. Each ion was relaxed in its likely spins, first in def2-SVP, from the neutral's structure, from forms that the potential proposed and, with up to 8 atoms, from stretched and bent ones. It's the lowest form that any start reached, even if its bonds changed. Other isomers weren't searched for, and may lie lower.", "energies": "Differences of single points on those structures, with all electrons and scalar relativity (X2C), in x2c-TZVPPall with diffuse s, p and d functions (on H, x2c-TZVPall with a diffuse s). Each electronic state is the lowest found in ωB97X-D3(BJ), and the other methods start from it. Open shells are unrestricted, and so is a singlet where that was found to lower it. The main method is ωB97M-V, whose VV10 term is added after convergence, and B2GP-PLYP is a double hybrid. Each species has the spin that is lowest in ωB97M-V, unless all three other functionals put another lower. PBE0, and r²SCAN more so, tend to spread a hole or an extra electron too widely, which makes such ions too stable. An anion counts only if it holds its electron, in ωB97M-V and at its own structure, since the energy of one that doesn't depends on the basis.", "shared_terms": "Every method's value includes the same spin–orbit shift, from two-component X2C with Boettger's screening, in a split-valence basis, with 30% exact and 70% non-collinear Slater exchange, whose spin part is scaled where a transition metal's spin would otherwise change. In tests that scaling itself lowered a state by up to 0.14 eV (2% of an ionisation energy), and which states had it isn't recorded. The shift can also miss much of a degenerate level's lowering, which matters most in small radicals of heavy metals. Adiabatic values and thresholds are for 0 K, with the same unscaled zero-point energies. Vertical ones have none. An affinity is positive where the anion lies below the neutral.", "neutrals_whose_search_was_refined_in_PBE0-D3(BJ)_in_dft": ["Co(acac)2", "Co(acac)", "acac"]}, "checks_against_measurements": ["On 24 measured vertical ionisation energies of transition metals' compounds (d⁰ and d¹⁰ halides and oxides, metallocenes and two carbonyls), ωB97M-V is off by a mean of 0.22 eV (2.3%), which passes the limit of 5% that was set beforehand, as do its trends. It had no case like this one, so this counts as unchecked.", "On 23 measured adiabatic ionisation energies of transition metals' compounds (small oxides, carbonyls, Cp compounds and three monofluorides), ωB97M-V is off by a mean of 0.22 eV (2.9%), which passes the limit of 5% that was set beforehand, as do its trends. It had no case like this one, so this counts as unchecked.", "On 36 measured adiabatic electron affinities of transition metals' compounds (mostly oxides and carbonyls, with only two halides), ωB97M-V is off by a mean of 0.20 eV (9.8%), which passes the limit of 12% that was set beforehand, as do its trends. It had no case like this one, so this counts as unchecked.", "On 14 measured vertical detachment energies (two thirds of them of metal halides' closed-shell anions), ωB97M-V is off by a mean of 0.13 eV (2.7%), but that is too few to judge. It gave no value for 1 more. Its mean signed error is -2.0%, and its largest is 0.22 eV. Its differences between related molecules are 17% off, and 5 of the 5 that are clearly not zero have the right sign. The other methods' mean errors are PBE0-D3(BJ) 11.1% on 14, r²SCAN-D4 15.0% on 14, B2GP-PLYP-D3(BJ) 5.4% on 14, CCSD(T) 1.2% on 14.", "On 16 measured thresholds of dissociative ionisation (of halomethanes, three hydrides and three carbonyls), ωB97M-V is off by a mean of 0.25 eV (2.1%), which passes the limit of 3% that was set beforehand, as do its trends. It had no case like this one, so this counts as unchecked.", "Vertical affinities and the other thresholds have no check of their own."], "check_of_the_search": "120 of these molecules, of up to 25 atoms, were drawn at random and calculated again from other starts, with twice the search. Of 63 main-group ones, 59 kept their ionisation energies and adiabatic affinity within 0.05 eV (about 0.5% of an ionisation energy), and in 1 a value changed by over 0.2 eV or only one search found the ion. Of 57 with a transition metal, 54 kept their ionisation energies and adiabatic affinity within 0.05 eV (about 0.5% of an ionisation energy), and in none a value changed by over 0.2 eV or only one search found the ion.", "check_in_a_second_code": "Psi4 1.11 repeated ωB97M-V's single points for 56 small molecules drawn at random, from its own first guess and with no search for the electronic state. Of 99 adiabatic ionisation energies and affinities, 88 agree within 0.02 eV (about 0.2% of an ionisation energy, or 1% of an affinity), and 9 differ by over 0.1 eV. In 8 of those Psi4's total energies are the higher, as they would be if it stopped in a higher state. The median difference is 0.3 meV. ", "doubts": ["Some of these results are doubtful; see the notes after them."], "ionisation": {"vertical_ionisation_energy": {"eV": {"ωB97M-V": 8.32, "PBE0-D3(BJ)": 7.98, "r²SCAN-D4": 7.51, "B2GP-PLYP-D3(BJ)": 8.45}, "agreement": "They agree on its sign, and span 0.94 eV (11% of ωB97M-V's).", "of_which_eV": {"spin–orbit": 0.0}}, "adiabatic_ionisation_energy": {"eV": {"ωB97M-V": 7.75, "PBE0-D3(BJ)": 7.4, "r²SCAN-D4": 6.88, "B2GP-PLYP-D3(BJ)": 7.84}, "agreement": "They agree on its sign, and span 0.96 eV (12% of ωB97M-V's).", "of_which_eV": {"zero-point": 0.01, "spin–orbit": 0.0}}, "the_ion's_relaxation_from_the_neutral's_structure_in_ωB97M-V_eV": -0.57, "the_orbital_that_is_emptied_in_ωB97M-V": {"percent_on": {"C 2p": 52, "O 2p": 39, "Co 3d": 5}, "rms_radius_Å": 2.0, "without_that_electron_it_is_a": "triplet"}}, "attachment": {"adiabatic_electron_affinity": {"eV": {"ωB97M-V": 0.07, "PBE0-D3(BJ)": 0.11, "r²SCAN-D4": 0.45, "B2GP-PLYP-D3(BJ)": -0.87}, "agreement": "They disagree on its sign, and span 1.32 eV (1886% of ωB97M-V's).", "of_which_eV": {"zero-point": 0.1, "spin–orbit": 0.0}}, "anion's_vertical_detachment_energy": {"eV": {"ωB97M-V": 0.56, "PBE0-D3(BJ)": 0.68, "r²SCAN-D4": 1.05, "B2GP-PLYP-D3(BJ)": -0.33}, "agreement": "They disagree on its sign, and span 1.38 eV (246% of ωB97M-V's).", "of_which_eV": {"spin–orbit": 0.0}}, "the_extra_electron's_orbital_in_the_relaxed_anion_in_ωB97M-V": {"percent_on": {"Co 3d": 88, "Co 4s": 9}, "rms_radius_Å": 1.1, "without_that_electron_it_is_a": "quartet"}, "notes": ["At the neutral's structure, Co(acac)2⁻ isn't bound in these calculations, so no vertical affinity is given."]}, "breaking": {"a_threshold_is": "The least energy that an electron has to bring, for two parts at rest in their lowest forms. An ion can appear later than that, since no barrier or rate of breaking is calculated, and attachment happens only at the molecule's resonances, which aren't calculated either. A negative threshold means that the step gives out energy. To break a bond into neutrals or an ion pair, an electron usually has to excite the molecule first, which can take several eV more than the energy given. Only the breaks that are listed were calculated, and another, such as one within a ligand or the loss of H2 or HX, may need less.", "breaks": [{"parts": [{"species": "Co(acac)", "name": "(acetylacetonato)cobalt", "spins": {"Co(acac)": "triplet", "Co(acac)⁺": "quartet", "Co(acac)⁻": "quartet"}, "in_ωB97M-V_eV": {"adiabatic ionisation energy": 6.58, "adiabatic electron affinity": 0.34}}, {"species": "acac", "name": "the neutral radical of the acetylacetonato ligand", "spins": {"acac": "doublet", "acac⁺": "singlet", "acac⁻": "singlet"}, "in_ωB97M-V_eV": {"adiabatic ionisation energy, to acac⁺ (rearranged)": 8.28, "adiabatic electron affinity": 2.71}, "notes": ["acac⁺ has 1 new O–C contact at a bonding distance (1.54 Å).", "In the search's def2-SVP, the lowest form with the neutral's bonds is a triplet 1.3 eV higher, which may not be a minimum."]}], "thresholds": [{"bond dissociation energy at 0 K": "Co(acac)2 → Co(acac) + acac", "eV": {"ωB97M-V": 4.55, "PBE0-D3(BJ)": 4.6, "r²SCAN-D4": 4.52, "B2GP-PLYP-D3(BJ)": 5.14}, "agreement": "They agree on its sign, and span 0.62 eV (14% of ωB97M-V's).", "of_which_eV": {"zero-point": -0.12, "spin–orbit": 0.0}}, {"dissociative ionisation": "e⁻ + Co(acac)2 → Co(acac)⁺ + acac + 2 e⁻", "eV": {"ωB97M-V": 11.13, "PBE0-D3(BJ)": 11.05, "r²SCAN-D4": 11.13, "B2GP-PLYP-D3(BJ)": 11.29}, "agreement": "They agree on its sign, and span 0.24 eV (2% of ωB97M-V's).", "of_which_eV": {"zero-point": -0.11, "spin–orbit": 0.0}, "dissociation_energy_of_Co(acac)2⁺_into_these_in_ωB97M-V_eV": 3.38}, {"dissociative ionisation": "e⁻ + Co(acac)2 → Co(acac) + acac⁺ (rearranged) + 2 e⁻", "eV": {"ωB97M-V": 12.83, "PBE0-D3(BJ)": 12.97, "r²SCAN-D4": 12.94, "B2GP-PLYP-D3(BJ)": 13.46}, "agreement": "They agree on its sign, and span 0.63 eV (5% of ωB97M-V's).", "of_which_eV": {"zero-point": -0.09, "spin–orbit": 0.0}, "dissociation_energy_of_Co(acac)2⁺_into_these_in_ωB97M-V_eV": 5.08}, {"dissociative attachment": "e⁻ + Co(acac)2 → Co(acac)⁻ + acac", "eV": {"ωB97M-V": 4.2, "PBE0-D3(BJ)": 4.14, "r²SCAN-D4": 3.92, "B2GP-PLYP-D3(BJ)": 4.54}, "agreement": "They agree on its sign, and span 0.62 eV (15% of ωB97M-V's).", "of_which_eV": {"zero-point": -0.16, "spin–orbit": 0.0}, "dissociation_energy_of_Co(acac)2⁻_into_these_in_ωB97M-V_eV": 4.27}, {"dissociative attachment": "e⁻ + Co(acac)2 → Co(acac) + acac⁻", "eV": {"ωB97M-V": 1.84, "PBE0-D3(BJ)": 1.92, "r²SCAN-D4": 1.81, "B2GP-PLYP-D3(BJ)": 2.33}, "agreement": "They agree on its sign, and span 0.52 eV (28% of ωB97M-V's).", "of_which_eV": {"zero-point": -0.11, "spin–orbit": 0.0}, "dissociation_energy_of_Co(acac)2⁻_into_these_in_ωB97M-V_eV": 1.9}, {"ion pair": "e⁻ + Co(acac)2 → Co(acac)⁺ + acac⁻ + e⁻", "eV": {"ωB97M-V": 8.42, "PBE0-D3(BJ)": 8.37, "r²SCAN-D4": 8.42, "B2GP-PLYP-D3(BJ)": 8.48}, "agreement": "They agree on its sign, and span 0.11 eV (1% of ωB97M-V's).", "of_which_eV": {"zero-point": -0.1, "spin–orbit": 0.0}}]}], "notes": ["In ωB97M-V the lowest dissociative ionisation here is e⁻ + Co(acac)2 → Co(acac)⁺ + acac + 2 e⁻, at 11.13 eV. It's the lowest in the other methods too.", "In ωB97M-V the lowest dissociative attachment here is e⁻ + Co(acac)2 → Co(acac) + acac⁻, at 1.84 eV. It's the lowest in the other methods too."]}, "structures": [{"species": "Co(acac)2", "spin": "quartet", "⟨S²⟩_in_ωB97M-V": 3.76, "spins_relaxed": ["doublet", "quartet"], "electronic_energies_of_other_low_spins_over_this_one_eV": {"doublet": {"ωB97M-V": 0.43, "PBE0-D3(BJ)": 0.55, "r²SCAN-D4": 0.19, "B2GP-PLYP-D3(BJ)": 0.65}}, "in_ωB97X-D3(BJ)": {"parts": [{"part": "Co", "count": 1, "Hirshfeld_charge_e": 0.43, "Hirshfeld_spin": 2.7}, {"part": "acac", "count": 2, "distances_Å": {"Co–O": [1.948, 1.948]}, "Hirshfeld_charge_e": -0.21, "Hirshfeld_spin": 0.15}], "angles_degrees": {"O–Co–O": [96, 117]}, "zero_point_energy_eV": 6.182, "atoms_Å": "Co 0.000 0.000 0.000; C -3.708 1.883 0.766; C -2.579 1.223 0.010; O -1.587 0.867 0.725; C -2.693 1.053 -1.384; C -1.730 0.459 -2.223; C -2.009 0.353 -3.704; O -0.608 -0.014 -1.851; H -3.318 2.774 1.282; H -4.069 1.190 1.542; H -4.543 2.173 0.115; H -3.609 1.411 -1.855; H -1.963 -0.707 -3.999; H -1.213 0.878 -4.254; H -2.985 0.770 -3.984; C 1.814 -3.349 1.837; C 1.634 -1.953 1.289; O 0.493 -1.718 0.776; C 2.701 -1.037 1.380; C 2.687 0.294 0.919; C 3.920 1.148 1.093; O 1.706 0.874 0.349; H 1.642 -4.074 1.026; H 1.046 -3.532 2.604; H 2.810 -3.511 2.269; H 3.620 -1.390 1.849; H 4.741 0.613 1.588; H 4.253 1.498 0.104; H 3.655 2.040 1.682"}}, {"species": "Co(acac)2⁺", "spin": "quintet", "⟨S²⟩_in_ωB97M-V": 6.01, "spins_relaxed": ["singlet", "triplet", "quintet", "septet"], "electronic_energies_of_other_low_spins_over_this_one_eV": {"triplet": {"ωB97M-V": 0.22, "PBE0-D3(BJ)": 0.47, "r²SCAN-D4": 0.71, "B2GP-PLYP-D3(BJ)": 0.21, "note": "This is a mixture of spins (⟨S²⟩ is 2.98 in ωB97M-V), so the pure triplet's gap may differ much."}, "singlet": {"ωB97M-V": 0.4, "PBE0-D3(BJ)": 0.74, "r²SCAN-D4": 0.33, "B2GP-PLYP-D3(BJ)": 0.48}}, "starts_relaxed": {"by the learned potential": 80, "by DFT": 8}, "in_ωB97X-D3(BJ)": {"parts": [{"part": "Co", "count": 1, "Hirshfeld_charge_e": 0.65, "Hirshfeld_spin": 3.08}, {"part": "acac", "count": 2, "distances_Å": {"Co–O": [1.85, 1.85]}, "Hirshfeld_charge_e": 0.17, "Hirshfeld_spin": 0.46}], "angles_degrees": {"O–Co–O": [94, 118]}, "zero_point_energy_eV": 6.187, "atoms_Å": "Co 0.000 0.000 0.000; C -3.628 1.876 0.800; C -2.558 1.226 -0.020; O -1.524 0.826 0.644; C -2.685 1.070 -1.407; C -1.712 0.467 -2.214; C -1.895 0.320 -3.693; O -0.601 -0.001 -1.750; H -3.201 2.748 1.319; H -3.967 1.169 1.573; H -4.481 2.192 0.188; H -3.592 1.437 -1.884; H -1.834 -0.747 -3.957; H -1.069 0.833 -4.208; H -2.854 0.731 -4.031; C 1.738 -3.333 1.787; C 1.643 -1.930 1.274; O 0.505 -1.614 0.749; C 2.718 -1.038 1.365; C 2.674 0.284 0.904; C 3.851 1.201 1.028; O 1.631 0.803 0.347; H 1.540 -4.031 0.959; H 0.955 -3.493 2.544; H 2.722 -3.546 2.222; H 3.641 -1.391 1.824; H 4.706 0.711 1.509; H 4.139 1.550 0.024; H 3.555 2.088 1.610"}}, {"species": "Co(acac)2⁻", "spin": "triplet", "⟨S²⟩_in_ωB97M-V": 2.08, "spins_relaxed": ["singlet", "triplet", "quintet"], "electronic_energies_of_other_low_spins_over_this_one_eV": {"quintet": {"ωB97M-V": 0.12, "PBE0-D3(BJ)": 0.08, "r²SCAN-D4": 0.28, "B2GP-PLYP-D3(BJ)": -0.75}, "singlet": {"ωB97M-V": 0.17, "PBE0-D3(BJ)": 0.22, "r²SCAN-D4": -0.01, "B2GP-PLYP-D3(BJ)": -1.13, "note": "This is a mixture of spins (⟨S²⟩ is 0.49 in ωB97M-V), so the pure singlet's gap may differ much."}}, "starts_relaxed": {"by the learned potential": 60, "by DFT": 7}, "in_ωB97X-D3(BJ)": {"parts": [{"part": "Co", "count": 1, "Hirshfeld_charge_e": 0.09, "Hirshfeld_spin": 1.97}, {"part": "acac", "count": 2, "distances_Å": {"Co–O": [2.051, 2.053]}, "Hirshfeld_charge_e": -0.54, "Hirshfeld_spin": 0.02}], "angles_degrees": {"O–Co–O": [90, 179, 180]}, "zero_point_energy_eV": 6.084, "atoms_Å": "Co 0.000 0.000 0.000; C 1.485 -2.674 -3.108; C 1.478 -1.797 -1.859; O 0.385 -1.239 -1.591; C 2.682 -1.683 -1.117; C 2.833 -0.911 0.058; C 4.201 -0.892 0.734; O 1.942 -0.220 0.621; H 0.727 -3.466 -2.994; H 1.193 -2.064 -3.977; H 2.465 -3.136 -3.302; H 3.555 -2.232 -1.479; H 4.561 0.149 0.782; H 4.947 -1.510 0.212; H 4.093 -1.249 1.770; C -4.190 0.923 -0.756; C -2.828 0.926 -0.069; O -1.937 0.237 -0.633; C -2.682 1.685 1.115; C -1.483 1.786 1.867; C -1.495 2.650 3.124; O -0.390 1.227 1.599; H -4.072 1.293 -1.787; H -4.938 1.539 -0.233; H -4.555 -0.115 -0.821; H -3.556 2.231 1.479; H -0.733 3.439 3.025; H -1.212 2.028 3.989; H -2.474 3.115 3.317"}}], "notes_on_the_results": {"doubts": ["The double hybrid lies 0.94 eV outside the other functionals' range for the adiabatic electron affinity (and over 0.6 eV for the anion's vertical detachment energy). Either side may be wrong, as where one determinant describes a species badly.", "The methods disagree on the spin of Co(acac)2⁻: the quintet is lower in B2GP-PLYP-D3(BJ), by up to 0.75 eV. The relaxed Co(acac)2⁻ is taken as the triplet in every method.", "The methods disagree on the spin of Co(acac)2⁻: the singlet is lower in B2GP-PLYP-D3(BJ), by up to 1.13 eV. The relaxed Co(acac)2⁻ is taken as the triplet in every method.", "In the reference determinant of B2GP-PLYP-D3(BJ), Co(acac)2⁻ is a mixture of spins (⟨S²⟩ is 2.99, against 2.00 for a pure triplet), which makes B2GP-PLYP-D3(BJ) less sure.", "In B2GP-PLYP-D3(BJ), Co(acac)2⁻ slid away from the electronic state that it started in.", "In the reference determinant of B2GP-PLYP-D3(BJ), Co(acac) is a mixture of spins (⟨S²⟩ is 2.86, against 2.00 for a pure triplet), which makes B2GP-PLYP-D3(BJ) less sure.", "In B2GP-PLYP-D3(BJ), Co(acac) slid away from the electronic state that it started in.", "In ωB97M-V, Co(acac)2⁺ at the neutral's structure is a mixture of spins (⟨S²⟩ is 2.89, against 2.00 for a pure triplet), and no energy is corrected for that."]}, "run_times": ["ωB97X-D3(BJ) relaxations of a neutral species, with its vibrations, and its single points in four functionals and with spin–orbit coupling, and its ions at that structure, its Hartree–Fock orbitals and its dipole in small fields, in PySCF (29 atoms): 5,016 s on 16 vCPUs (AMD EPYC).", "search over the ions' shapes, conformers and spins, with the learned potential OrbMol-v2, 3 runs (14 to 29 atoms): 68 to 493 s each on 4 vCPUs (AMD EPYC).", "ωB97X-D3(BJ) relaxations of a cation, with its vibrations, and its single points in four functionals and with spin–orbit coupling, in PySCF (29 atoms): 9,819 s on 16 vCPUs (AMD EPYC).", "ωB97X-D3(BJ) relaxations of an anion, with its vibrations, and its single points in four functionals and with spin–orbit coupling, in PySCF (29 atoms): 10,421 s on 16 vCPUs (AMD EPYC).", "ωB97X-D3(BJ) relaxations of a neutral species, with its vibrations, and its single points in four functionals and with spin–orbit coupling, and its ions at that structure, its Hartree–Fock orbitals and its dipole in small fields, in PySCF, 2 runs (14 to 15 atoms): 653 to 2,831 s each on 8 vCPUs (AMD EPYC).", "ωB97X-D3(BJ) relaxations of a cation, with its vibrations, and its single points in four functionals and with spin–orbit coupling, in PySCF, 2 runs (14 to 15 atoms): 431 to 1,127 s each on 8 vCPUs (AMD EPYC).", "ωB97X-D3(BJ) relaxations of an anion, with its vibrations, and its single points in four functionals and with spin–orbit coupling, in PySCF, 2 runs (14 to 15 atoms): 517 to 3,011 s each on 8 vCPUs (AMD EPYC, Intel Xeon)."]}